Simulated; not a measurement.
{"property": "capture of carriers at a defect's level", "host": "4H-SiC", "formula": "SiC", "space_group": "P6_3mc", "defect": "Ta on a site of Si", "symbol": "Ta_Si", "level": "(+1/0)", "lies_on": "the quasi-cubic site of Si", "series": ["Capture at the levels of Ta_Si in 4H-SiC", "Capture at the (+1/0) level of Ta_Si in 4H-SiC, alone and with a neighbouring defect", "Capture at the (+1/0) level of defects on a site of Si in 4H-SiC", "Capture at the (+1/0) level of Ta on a group-IV site, in several hosts"], "method": "Every value is calculated by DFT, and not measured, in our plane-wave PAW DFT code. Each is under its method's name: the screened hybrid HSE06; DD-r²SCAN, which is r²SCAN with a share of 1/ε∞ = 0.151 of unscreened exact exchange; the middle-range hybrid HISS; or plain r²SCAN, whose gap is too narrow. The cell has 160 sites, on r²SCAN's lattice, with a shifted 2×2×2 k-mesh and smooth cutoffs centred on 390 eV (HSE06, DD-r²SCAN, HISS and r²SCAN). Each charge's start came from a search of many sites, shapes and spins in r²SCAN and HSE06. HSE06 relaxed those starts. To find two states that a downhill path joins, one charge's structure is then given the other charge and relaxed. Each method relaxed both states at those spins, and followed each along the line through the minima, with closed shells kept unpolarised. Lower electronic states were searched for at both minima's structures, and not at the other points. The points take a looser SCF tolerance than the default, which moved a test's energy by under 0.2 meV. Where the carrier leaves its orbital on the defect, the difference of the two curves is extended as a straight line. Levels have Kumagai and Oba's correction (Phys. Rev. B 89, 195205), and count from that method's own band edges. The ions beyond the cell are added, as a second vibration that a point charge displaces, to the relaxation energies, Huang–Rhys factors, light, barriers and cross-sections. Cross-sections follow Alkauskas, Yan and Van de Walle (Phys. Rev. B 90, 075202), on each method's anharmonic curves. All take HSE06's electron–phonon coupling with the bands within 26 meV of the edge, uncorrected for the cell's charge, and a point charge's Sommerfeld factor at HSE06's harmonic mean mass. That analysis is by our own code. There is no spin–orbit coupling, dispersion term, vibrational entropy or narrowing of the gap by vibrations.", "lab_check": {"result": "This kind missed most of the marks that were set before it was compared with measurements. Only its levels passed. The figures are HSE06's, mostly for Si, Ge and GaN, and no gate oxide or silicon nitride was checked.", "levels": "Passed in HSE06 and DD-r²SCAN, and missed in the other two. 55 of 57 were found, and missed by 0.13 eV on average (10% of the gap), and by up to 0.67. DD-r²SCAN's missed by 0.13, HISS's by 0.18 and r²SCAN's by 0.28. Differences within a host missed by 0.14 eV, which is 90% of their mean size, though those over 0.2 eV had the right sign in 93% of pairs. The only three in oxides (Ga₂O₃ and ZnO) were all about 0.4 eV too shallow (34 to 71% of their depth). HSE06's gaps of GaN and AlN are 8% too narrow, and the other hybrids' 5 to 16% too wide. Oxides' gaps may be further off.", "relaxation_energies": "Missed. 20 were too large by 0.17 eV on average (53% of the measured mean), as an offset and not a factor, and the other hybrids' were larger still. In GaN about 0.07 eV of that comes from how the measured ones are defined. Changes within a host were good to 28%, and those over 0.1 eV had the right sign in 96% of pairs. Ten phonon energies were 37% too low, largely as they leave out the ions beyond the cell.", "light": "Missed. All 16 energies were too low, by 0.45 eV on average (17%; DD-r²SCAN's missed by 12% and HISS's by 11%) and by up to 1.3 in ZnO, though changes over 0.2 eV within a host all had the right sign. Ten widths in GaN were within 11% on average, but their order was unreliable.", "cross_sections": "Missed badly. 30 of 44 got a value. The 16 that release under three times their relaxation energy were off by a median factor of 10, and by up to 10⁵. The other 14 were off by a median factor of about 6,000, and by up to 10¹⁰ or more, nearly all too low, as were all 7 at attractive centres.", "barriers": "Missed. The cross-sections' own had a value for only 11, which missed by 0.02 eV on average, or as much as their size. Of the 16 classical barriers on the curves, 8 were under 0.1 eV, and the rest were 0.12 to 2.3 eV. So a high barrier or a small cross-section here doesn't show that the real capture is slow."}, "known_error": "A random sample, of 69 levels of 25 defects, was repeated in HSE06 in a cell about twice as large, at one k-point. In gaps over 2 eV the levels moved by 0.3% of the gap on average, the relaxation energies by 1.5% of their mean and the barriers by 5% of theirs. In narrower gaps those were 1.3%, 7% and 27%, the last mostly in a few cases. Cross-sections typically moved under twofold, but at worst by over 10⁵ (in Ge). By the later, fuller set of those repeats, about one in nine distances between the minima, and one in seven Huang–Rhys factors, moved by 10% or more. Searching 26 crossings in all coordinates changed their barriers by about 20% of their mean, and lowered 5 by over 0.1 eV. In a small cell, VASP's HSE06 repeated 172 sums of the two relaxation energies to 0.3% of their mean in the wider gaps, and to 0.5% in the narrower. In one more it ended in another electronic state, and was 55% higher. A barrier that rests on an extended curve is rough. Searching 47 defects again, with three times the random moves, found a state that was over 0.1 eV lower at 5 of their 154 stable charges (3%), all in oxides.", "definitions": "Q is the mass-weighted distance along the straight line from the higher charge's minimum (x = 0) to the lower's (x = 1). A charge's relaxation energy is its energy at the other's structure above its own minimum. Its phonon energy is from the cell's curvature along Q about that minimum, and its Huang–Rhys factor counts the phonons in its relaxation. A barrier on the curves is the least classical energy at which the two states meet, with the carrier at its band's edge. Tunnelling or a crossing off the line can make a real activation energy far lower, and a repulsive centre's field adds to it. Marcus's is (released − λ)²/4λ, for the mean relaxation energy λ, where the two are within twofold. A capture is inverted if it releases more than the final charge's relaxation energy. Light's energies are vertical ones, between the level and that band's edge. They're given where they lie in the gap and both charges keep the carrier on the defect, and don't show that it glows. A width is at half height, for a Gaussian. It takes one vibration along the line for all those in the cell, and so is narrower than they would give wherever soft and stiff ones both take part. A cross-section is for direct capture by many phonons alone, into one final structure, and is the coefficient over √(3kT/m), with the density-of-states mass. It leaves out capture through excited or hydrogen-like states, other vibrations, Auger capture and light, so a real one can be far larger. The carrier is taken to be in its band, though many oxides trap holes by themselves. A host's atom between the sites, with an empty site beside it, has sometimes just swung aside by about 1 Å, with its bonds whole. A small v is a vacancy.", "band_gap_eV": {"HSE06": 3.14, "DD-r²SCAN": 3.5, "HISS": 3.68, "r²SCAN": 2.61}, "level_above_valence_band_eV": {"HSE06": 2.51, "DD-r²SCAN": 2.65, "HISS": 2.78, "r²SCAN": 2.17}, "distance_between_the_minima_u½Å": {"HSE06": 1.65, "DD-r²SCAN": 1.57, "HISS": 1.5, "r²SCAN": 1.6}, "longest_move_of_an_atom_Å": {"HSE06": 0.11, "DD-r²SCAN": 0.1, "HISS": 0.1, "r²SCAN": 0.11}, "part_of_each_relaxation_energy_from_ions_beyond_the_cell_eV": 0.09, "states": [{"charge": 1, "net_spin_μB": 0, "structure_in_HSE06": "One Ta lies on a 4-fold site of Si, with 4 C at 2.01 to 2.03 Å.", "relaxation_energy_eV": {"HSE06": 0.38, "DD-r²SCAN": 0.39, "HISS": 0.41, "r²SCAN": 0.35}, "phonon_energy_meV": {"HSE06": 30, "DD-r²SCAN": 32, "HISS": 35, "r²SCAN": 30}, "Huang_Rhys_factor": {"HSE06": 10.0, "DD-r²SCAN": 9.9, "HISS": 9.9, "r²SCAN": 9.6}}, {"charge": 0, "net_spin_μB": 1, "structure_in_HSE06": "One Ta lies on a 4-fold site of Si, with 5 C at 2.02 to 2.92 Å.", "relaxation_energy_eV": {"HSE06": 0.33, "DD-r²SCAN": 0.34, "HISS": 0.37, "r²SCAN": 0.3}, "phonon_energy_meV": {"HSE06": 28, "DD-r²SCAN": 30, "HISS": 33, "r²SCAN": 27}, "Huang_Rhys_factor": {"HSE06": 9.5, "DD-r²SCAN": 9.2, "HISS": 9.3, "r²SCAN": 8.5}}], "electron_capture": {"reaction": "Ta_Si(+1) + e⁻ → Ta_Si(0)", "centre": "attractive", "energy_released_eV": {"HSE06": 0.63, "DD-r²SCAN": 0.85, "HISS": 0.9, "r²SCAN": 0.44}, "barrier_rests_on_an_extended_curve_in": "HSE06, DD-r²SCAN, HISS and r²SCAN", "barrier_on_the_curves_eV": {"HSE06": 0.08, "r²SCAN": 0.02}, "Marcus's_barrier_eV": {"HSE06": 0.05, "DD-r²SCAN": 0.16, "HISS": 0.16, "r²SCAN": 0.01}, "emitted_light_eV": {"HSE06": 0.29, "DD-r²SCAN": 0.51, "HISS": 0.53, "r²SCAN": 0.14}, "its_width_at_0_K_eV": {"DD-r²SCAN": 0.3, "HISS": 0.32}, "absorbed_light_that_frees_the_carrier_eV": {"HSE06": 1.01, "DD-r²SCAN": 1.24, "HISS": 1.31, "r²SCAN": 0.79}, "doubts_on_the_cross_section": "With the coupling at Ta_Si(+1) instead, HSE06 gives 2.3e-15 cm². An attractive centre often captures much faster through its hydrogen-like states.", "direct_multiphonon_cross_section_at_300_K_cm²": {"HSE06": 4.1e-17, "DD-r²SCAN": 3.3e-18, "HISS": 3.2e-18, "r²SCAN": 1.2e-16}, "its_range_among_the_hybrids_in_decades": 1.1, "in_HSE06": {"coupling_eV_per_u½Å": 0.0018, "coupling_taken_at": "Ta_Si(0)", "Sommerfeld_factor_at_300_K": 9.5, "coefficient_at_300_K_cm³_per_s": 8e-10, "cross_section_cm²": {"150 K": 6e-17, "450 K": 3.6e-17}, "its_activation_energy_near_300_K_eV": -0.01}}, "hole_capture": {"reaction": "Ta_Si(0) + h⁺ → Ta_Si(+1)", "centre": "neutral", "energy_released_eV": {"HSE06": 2.51, "DD-r²SCAN": 2.65, "HISS": 2.78, "r²SCAN": 2.17}, "barrier_on_the_curves_eV": {"HSE06": "over 2.5", "DD-r²SCAN": "over 2.5", "HISS": "over 2.5"}, "Marcus's_barrier_eV": {"HSE06": "over 2.5", "DD-r²SCAN": "over 2.5", "HISS": "over 2.5", "r²SCAN": "over 2.5"}, "emitted_light_eV": {"HSE06": 2.13, "DD-r²SCAN": 2.27, "HISS": 2.37, "r²SCAN": 1.82}, "its_width_at_0_K_eV": {"HSE06": 0.33, "DD-r²SCAN": 0.34, "HISS": 0.35, "r²SCAN": 0.32}, "absorbed_light_that_frees_the_carrier_eV": {"HSE06": 2.85, "DD-r²SCAN": 3.0, "HISS": 3.15, "r²SCAN": 2.47}, "doubts_on_the_cross_section": "In HSE06 the capture releases over three times its relaxation energy, where one vibration gives far too little, and other routes usually take over.", "direct_multiphonon_cross_section_at_300_K_cm²": {"HSE06": "under 1e-24", "DD-r²SCAN": "under 1e-24", "HISS": "under 1e-24", "r²SCAN": "under 1e-24"}, "in_HSE06": {"coupling_eV_per_u½Å": 0.0059, "coupling_taken_at": "Ta_Si(+1)", "Sommerfeld_factor_at_300_K": 1.0}}, "agreement_between_methods": {"the_level_lies": {"in the gap's upper half": "HSE06, DD-r²SCAN, HISS and r²SCAN"}, "the_lower_barrier_on_the_curves_is": {"the electron's": "HSE06, DD-r²SCAN, HISS and r²SCAN"}, "the_electron's_capture_is": {"inverted": "HSE06, DD-r²SCAN, HISS and r²SCAN"}, "the_hole's_capture_is": {"inverted": "HSE06, DD-r²SCAN, HISS and r²SCAN"}, "range_of_λ_among_the_hybrids_as_percent_of_its_mean": 9}, "atoms_in_HSE06": {"orbital_that_takes_the_carrier": "By Löwdin's projections at x = 0.5 and one k-point, which can make like atoms differ, it has 66% on Ta1 (mostly d), and 3% on the half of the atoms that is furthest from the defect.", "bonds_and_near_distances_that_change_most_Å_from_+1_to_0": ["C5–Ta1 3.052 → 2.923", "C4–Ta1 2.031 → 2.116", "C1–Ta1 2.014 → 2.061", "C2–Ta1 2.014 → 2.056", "Si2–C2 1.884 → 1.850", "C1–Si1 1.884 → 1.850"], "columns": "atom | place at x = 0, in Å from the defect's middle | move to x = 1, in Å | moments at x = 0 and 1, in μB | Bader charges likewise", "nearest_atoms": ["Ta1 | 0.00 0.00 0.00 | -0.04 -0.03 -0.10 | 0.00 0.58 | 2.23 1.99", "C1 | 0.00 1.92 -0.61 | 0.02 0.04 -0.01 | 0.00 0.03 | -2.56 -2.65", "C2 | 1.67 -0.96 -0.61 | 0.05 0.00 -0.01 | 0.00 0.03 | -2.56 -2.65", "C3 | -1.67 -0.96 -0.61 | -0.07 -0.04 0.00 | 0.00 0.01 | -2.56 -2.64", "C4 | 0.00 0.00 2.03 | -0.01 -0.01 -0.01 | 0.00 0.03 | -2.56 -2.65", "C5 | 0.00 0.00 -3.05 | 0.01 0.01 0.03 | 0.00 0.01 | -2.84 -2.83", "Si1 | 1.57 2.71 0.07 | -0.01 0.01 0.00 | 0.00 0.01 | 2.87 2.87", "Si2 | 3.14 0.01 0.07 | 0.00 -0.01 0.00 | 0.00 0.01 | 2.87 2.87"]}, "curves_in_HSE06": {"columns": "x | Q in u½Å | the cell's energy in eV above its own minimum, of Ta_Si(+1) | of Ta_Si(0). Brackets mark a point that the curve leaves out, as one charge's electrons are changing their state there or before it, and a dash one that wasn't obtained.", "points": ["-2.82 | -4.66 | 2.607 | –", "-2.09 | -3.46 | 1.408 | –", "-1.39 | -2.30 | 0.608 | (1.193)", "-0.69 | -1.13 | 0.145 | (0.640)", "0.00 | 0.00 | 0.000 | 0.246", "0.25 | 0.41 | 0.019 | 0.141", "0.50 | 0.83 | 0.074 | 0.063", "0.75 | 1.24 | 0.165 | 0.016", "1.00 | 1.65 | 0.291 | 0.000", "1.74 | 2.88 | 0.860 | 0.142", "2.53 | 4.17 | 1.753 | 0.601", "3.33 | 5.49 | 2.955 | 1.401", "4.17 | 6.88 | 4.507 | 2.604"]}, "repeats": {"HSE06_in_96_sites_at_one_k_point": {"level_above_valence_band_eV": 2.49, "distance_u½Å": 1.75, "relaxation_energies_eV": [0.39, 0.33], "barriers_eV": {"electron": 0.11, "hole": "over 2.5"}, "sum_of_that_cell's_own_two_relaxation_energies_at_those_structures_eV": {"HSE06 in our DFT code": 0.507, "HSE06 in VASP 6.6.1, at 600 eV": 0.508}}}, "host_crystal": {"primitive_cell_Å": ["3.0779 0.0000 0.0000", "-1.5390 2.6655 0.0000", "0.0000 0.0000 10.0772"], "supercell_matrix": [[0, 4, 0], [2, -1, -1], [-5, -2, 0]], "nearest_image_Å": 12.3, "means_over_directions_in_r²SCAN": {"optical_permittivity": 6.64, "static_permittivity": 10.0, "mean_longitudinal_optical_phonon_meV": 121}, "masses_of_one_band_and_valley_in_HSE06": {"electron": {"density_of_states": 0.35, "harmonic_mean": 0.34}, "hole": {"density_of_states": 1.6, "harmonic_mean": 0.68}}}, "run_times": ["HSE06 relaxation and search for lower electronic states in our DFT code, 3 runs (160 atoms): 19 to 74 s each on one H200.", "HSE06 in our DFT code: both charges' relaxations, the points of both curves, and the searches for lower electronic states, 2 runs (96 to 160 atoms): 137 to 193 s each on one H200.", "HSE06 relaxation of the perfect supercell, and band edges in the primitive cell, in our DFT code, 2 runs (96 to 160 atoms): 11 to 12 s each on one H200.", "HSE06 electron–phonon couplings with the band edges in our DFT code (160 atoms): 111 s on one H200.", "DD-r²SCAN in our DFT code: both charges' relaxations, the points of both curves, and the searches for lower electronic states (160 atoms): 292 s on one H200.", "DD-r²SCAN relaxation of the perfect supercell, and band edges in the primitive cell, in our DFT code (160 atoms): 15 s on one H100.", "HISS in our DFT code: both charges' relaxations, the points of both curves, and the searches for lower electronic states (160 atoms): 286 s on one H200.", "HISS relaxation of the perfect supercell, and band edges in the primitive cell, in our DFT code (160 atoms): 33 s on one H200.", "r²SCAN in our DFT code: both charges' relaxations, the points of both curves, and the searches for lower electronic states (160 atoms): 940 s on 32 vCPUs (Intel Xeon).", "r²SCAN relaxation of the perfect supercell, and band edges in the primitive cell, in our DFT code (160 atoms): 17 s on 32 vCPUs (AMD EPYC)."]}